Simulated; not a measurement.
{"formula": "Mg4Ta2O9", "space_group": "P-3c1", "property": "point defect", "of": {"defect": "interstitial H"}, "method": {"name": "HSE06 supercell at one k-point, with the atoms relaxed from where r²SCAN left them after a search in PBEsol, and corrected for its size, with r²SCAN's changes of energy in a larger supercell of 270 atoms", "program": "VASP 6.6.1, with our DFT code for the band gap and the permittivities, and pydefect 0.10.1 for the correction", "known_error": "Hydrogen's levels were 0.09 eV from measured ones on average in eight semiconductors, though in wide gaps it came out deep where a shallow state is also seen; those tests had no larger supercell and no relaxation in the hybrid."}, "notes": ["Charges from +1 to −1 were calculated, in a supercell of 120 atoms whose images lie 10.3 Å apart. There, at one mean-value k-point, away from Γ, VASP relaxed 17 defect structures with PBEsol, and then, with r²SCAN, the best at each charge that the defect held. A relaxation stops, often at its first step in the second functional, once it is predicted to gain under 4 meV more in the first or 8 meV in the second, and that gain is counted. One that runs out of steps may have up to 50 meV left. The size correction (after Kumagai and Oba) uses a static permittivity of 11.4 to 12.9 by axis.", "Only its likeliest places were calculated, so a lower one may have been missed. Only the nearest neighbours are listed, so longer bonds may be left out.", "In such a compound of Ta, HSE06's gap may be too wide as well as too narrow, and the levels' depths err with it.", "The remaining notes are on the crystal's structure and ground state.", "In a wide-gap oxide of Ti, V, Nb, Ta, Mo or W, the gap in r²SCAN is typically 0 to 15% below the measured edge of absorption, by our tests."], "structure": {"cell": {"a": 5.156, "c": 14.03}, "sites": [["Mg", "4d", "1/3", "2/3", 0.0162], ["Mg", "4d", "1/3", "2/3", 0.3094], ["Ta", "4c", 0, 0, 0.1426], ["O", "6f", 0.2885, 0, 0.25], ["O", "12g", 0.0287, 0.3467, 0.9153]], "relaxed_in": "r²SCAN", "starting_structure": "a measured one from the Crystallography Open Database"}, "values": {"host_band_gap_eV": 6.04, "stable_charges": [1, -1], "transition_levels": [{"charges": "+1/-1", "above_valence_band_eV": 4.11, "below_conduction_band_eV": 1.93}]}, "ground_state": {"method": "r²SCAN", "program": "our DFT code", "energy_above_hull_meV_per_atom": 0, "magnetic_order": "none"}, "notes_on_the_results": {"notes": ["VASP then relaxed the perfect cell and three of the defect's structures in HSE06, on the same lattice. The perfect cell's atoms moved by up to 0.01 Å, which gained 0.09 eV, and the defect's structures were given the same moves beforehand. The valence-band top is the perfect cell's highest level, moved by r²SCAN's step from its k-point to the true top. The gap of 6.04 eV is HSE06's by our DFT code on r²SCAN's structure, plus the 0.09 eV by which relaxing widened it at the cell's k-point. These values leave out spin–orbit coupling, which narrows the ground state's gap by 0.06 eV.", "With r²SCAN, VASP also relaxed the states that are stable or nearly so in a larger supercell, of 270 atoms whose images lie 15.5 Å apart, and corrected them likewise. That changed their energies by −0.01 eV at +1, 0.00 eV at 0 and −0.01 eV at −1. HSE06 wasn't run in that cell, and its energies at those charges are given the same changes.", "As the Fermi level rises through the gap, the defect's charge goes from +1 to −1. (+1/−1) lies 4.11 eV above the valence-band top and 1.93 eV below the conduction-band bottom. It takes more than one electron at once (negative U), and there the charge 0 lies 1.05 eV higher.", "Counting from the valence-band top, the study from r²SCAN's energies, in HSE06's gap of 5.95 eV on r²SCAN's structure, has (+1/−1) at 3.99 eV.", "At a charge of +1, it has 1 O at 0.98 Å. At a charge of −1, it has 2 Ta at 1.83 Å and 6 O at 2.22 Å.", "The defect's own relaxation in HSE06 gained 0.02 eV at +1, 0.01 eV at 0 and 0.01 eV at −1.", "From H₂ gas at 1000 K and 1 bar, whatever else that would form, H⁺ costs −2.15 eV with the Fermi level at the valence-band top."]}, "run_times": {"this_property": ["Our DFT code, HSE06 single point with band energies (30 atoms, 36 k-points, bands at 3 k-points): 1.7 min on 16 vCPUs (AMD EPYC).", "Our DFT code, r²SCAN single point with band energies (30 atoms, 72 k-points, bands at 4 k-points): 19 s on 4 vCPUs (Intel Xeon 6975P-C).", "Our DFT code, r²SCAN DFPT Γ-point phonons, permittivity and Born charges with their ground state (30 atoms, 36 k-points, further k-points of its own for the field's response): 61 s on 16 vCPUs (AMD EPYC).", "pydefect, finite-size charge corrections, 21 runs: 2 to 4 s each on 4 vCPUs, summing to 61 s.", "Its runs, timed or not, include those on the perfect crystal, and the semilocal search for the defect's structures."]}}